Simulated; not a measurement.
{"formula": "MnCoRhAl", "space_group": "F-43m", "property": "plasma frequency and Fermi velocity", "method": {"name": "r²SCAN", "program": "The DFT code and BoltzTraP2 26.3.1", "known_error": "In our tests on 28 metals, its plasma frequencies missed the measured ones by 13% in the median and were mostly too high, most of all in the magnets Fe and FeSn, at 1.7 and 2.6 times the measured."}, "notes": ["BoltzTraP2 interpolated the bands from 213 irreducible k-points. The sums over the Fermi surface are at 300 K, without spin–orbit coupling, averaged over magnetic domains. The plasma frequency is Drude's, unscreened. All electrons are taken to have one mean free path λ, which isn't calculated. Correlations that make electrons heavier are left out.", "These are the figures of the magnetic order that is given, and can change much with that order.", "The remaining notes are on the crystal's structure and ground state.", "r²SCAN puts the magnetic metals Cr, Fe and Co too low in energy beside many of their compounds, so one that has been made can seem unstable, most of all where that element is among its competing phases.", "r²SCAN can give a metal moments that are too large, or that the real one lacks, and can choose the wrong order."], "caution": "The crystal's structure or ground state is in some doubt; see the notes after the results.", "values": {"plasma_frequency_eV": 3.85, "rms_fermi_velocity_1e5_m_per_s": 4.75, "resistivity_times_mean_free_path_1e-16_ohm_m2": 16.0}, "structure": {"cell": {"a": 5.913}, "sites": [["Mn", "4a", 0, 0, 0], ["Co", "4c", 0.25, 0.25, 0.25], ["Rh", "4d", 0.75, 0.75, 0.75], ["Al", "4b", 0.5, 0.5, 0.5]], "relaxed_in": "r²SCAN", "starting_structure": "a calculated one from the Open Quantum Materials Database"}, "ground_state": {"method": "r²SCAN", "program": "dft", "energy_above_hull_meV_per_atom": 104, "magnetic_order": "antiferromagnetic", "kind_of_order_is_decided_in_this_method": false}, "notes_on_the_results": {"notes": ["On their own k-mesh, these sums have 0.32 states per eV and atom at the Fermi level.", "The remaining notes are on the crystal's structure and ground state.", "The magnetic order is undecided, since the lowest states are too close to rank with confidence.", "In its magnetic order, a distortion strains the crystal by up to 0.4% and shifts atoms by up to 0.03 Å, which is averaged out in the structure that is given."]}, "run_times": {"this_property": ["r²SCAN single point with band energies, 3 runs (8 atoms, 2,048 k-points, spin-polarised): from 27 s (bands at 98 k-points) to 41 s (bands at 320 k-points) on 16 vCPUs (AMD EPYC), summing to 1.8 min.", "BoltzTraP2, band interpolation and Boltzmann transport, 2 runs (8 atoms, 8 bands): 7 s (98 irreducible k-points) and 7 s (213 irreducible k-points) on 4 vCPUs (AMD EPYC).", "Together these used 29 vCPU-minutes."]}}